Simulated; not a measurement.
{"formula": "SrO", "space_group": "Pm-3m", "property": "surface energy and band edges", "of": {"face": "(2 1 1)", "termination": "SrO, with SrO at 1.27 Å beneath it as cut"}, "method": {"name": "r²SCAN on a slab", "program": "dft"}, "notes": ["Those differ slightly, which adds to the error of any difference between the runs, and can by itself fail a check.", "The cut breaks 33.9 Sr–O (2.69 Å) bonds per nm², for the two new faces together.", "The slab is bare and stoichiometric. A learned potential (PET-OMat) chose its cut and starting positions, from which r²SCAN relaxed it, with its middle held.", "The remaining notes are on the crystal's structure and ground state.", "The gap in r²SCAN is typically 20 to 30% too narrow, by our tests."], "caution": "Some of these results are doubtful; see the notes after them.", "structure": {"cell": {"a": 3.103}, "sites": [["Sr", "1a", 0, 0, 0], ["O", "1b", 0.5, 0.5, 0.5]], "relaxed_in": "r²SCAN", "starting_structure": "a calculated one from the Open Quantum Materials Database", "slab": {"atoms": 24, "thickness_A": 15.2, "surface_cell": {"a": 4.39, "b": 5.37, "gamma": 90.0}}}, "values": {"surface_energy_J_per_m2": null, "ionisation_energy_eV": null, "electron_affinity_eV": null}, "ground_state": {"method": "r²SCAN", "program": "dft", "energy_above_hull_meV_per_atom": 381, "magnetic_order": "none"}, "notes_on_the_results": {"notes": ["More than 3.5 Å below the face, neighbouring atoms move 0.5 Å against each other as the slab relaxes, so it may no longer be a piece of this crystal. So its figures are unreliable, and none is given as a value.", "The remaining notes are on the crystal's structure and ground state.", "The crystal lies 381 meV per atom above another structure of this formula, a measured one (COD 7200689) in space group Fm-3m."], "on_the_method": {"known_error": "None applies, since it gives no value."}}, "run_times": {"this_property": ["The learned potential PET-OMat, first guess at the structure, which DFT may not use (2 atoms): 7 s on 4 vCPUs (AMD EPYC).", "The learned potential PET-OMat, screening and relaxations of candidate slabs, 3 runs (at most 128 atoms): from 19 s (1 face) to 1.8 min (7 faces) on 16 vCPUs, summing to 3.2 min.", "r²SCAN relaxation in a fixed cell (60 atoms, 6 k-points, cell with vacuum, 17 steps): 87 s on 16 vCPUs (AMD EPYC).", "r²SCAN single point, 4 runs: from 4 s (2 atoms, 380 k-points) to 2.8 min (60 atoms, 9 k-points, cell with vacuum) on 4 vCPUs, summing to 3.1 min.", "r²SCAN relaxation in a fixed cell (20 atoms, 16 k-points, cell with vacuum, 5 steps): 29 s on 4 vCPUs (Intel Xeon).", "r²SCAN relaxation in a fixed cell, 3 runs (cell with vacuum): from 15 s (20 atoms, 81 k-points, 3 steps) to 21 s (24 atoms, 12 k-points, 8 steps) on 16 vCPUs, summing to 52 s.", "r²SCAN single point, 2 runs (169 k-points, cell with vacuum): 13 s (28 atoms) and 18 s (20 atoms) on 16 vCPUs.", "r²SCAN single point (24 atoms, 20 k-points, cell with vacuum): 32 s on 4 vCPUs (Intel Xeon).", "r²SCAN single point with band energies (2 atoms, 256 k-points, bands at 1 k-point): 4 s on 4 vCPUs (Intel Xeon).", "HSE06 single point (2 atoms, 256 k-points): 5 s on 16 vCPUs (AMD EPYC).", "Together these used 1.9 vCPU-hours.", "These runs were for 3 cuts of its faces together."]}}